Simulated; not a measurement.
{"formula": "Y(SeO3)F", "space_group": "P2_1/m", "property": "vacancy", "of": {"defect": "Se vacancy", "charge": 0}, "method": {"name": "r²SCAN supercell, relaxed in a fixed cell", "program": "dft", "known_error": "In 25 pure metals the vacancy's energy was 0.3 eV from the measured one on average and up to 1.1 eV off, and five vacancies other than O's in compounds with a gap were 0.2 to 1.1 eV too low; no alloy or metallic compound was checked, and of magnetic compounds only two oxides, whose O vacancies were 0.3 and 0.9 eV too high."}, "notes": ["It is in a supercell of 72 atoms that repeats every 10.8 Å.", "In the compound the chemical potential of Se is at most its element's, and wherever it is lower, the vacancy costs less by as much.", "Only the neutral defect was calculated, though in a crystal with a gap a charged one may cost less.", "The remaining notes are on the crystal's structure and ground state.", "A real form can lie above another if it is made at high pressure or temperature. DFT can also misrank two forms, as r²SCAN puts rutile above anatase, and hcp Co above bcc.", "The gap in r²SCAN is typically 20 to 30% too narrow, by our tests."], "caution": "Some of these results are doubtful; see the notes after them.", "values": {"formation_energy_with_its_atom_put_in_its_element_eV": 5.41, "element_as": "trigonal Se (space group P3_121)", "change_of_net_moment_muB": 0.0}, "structure": {"cell": {"a": 4.387, "b": 7.013, "c": 6.562, "beta": 95.62}, "sites": [["Y", "2e", 0.0397, 0.25, 0.1326], ["Se", "2e", 0.8175, 0.25, 0.6486], ["O", "2e", 0.0777, 0.25, 0.4796], ["O", "4f", 0.0564, 0.574, 0.1806], ["F", "2e", 0.5392, 0.25, 0.1412]], "relaxed_in": "r²SCAN", "starting_structure": "a calculated one from the Materials Project"}, "ground_state": {"method": "r²SCAN", "program": "dft", "energy_above_hull_meV_per_atom": 11, "magnetic_order": "none"}, "notes_on_the_results": {"notes": ["With no atom moved, it would take 11.84 eV in a run without spin, and perhaps far less with spin.", "Relaxing moves the nearest atoms: 3 O by between 1.09 Å inwards and 0.04 Å outwards. That counts only the distance from the site, and the whole move is up to 1.59 Å. The distances that shorten by 0.4 Å or more, to under 3.6 Å, are 2 O–O from 2.66 to 1.44 Å and 1 O–Y from 4.30 to 2.89 Å.", "The crystal's gap in r²SCAN is 4.46 eV, and the vacancy leaves 2.0 electrons in it, about 1.6 eV above the valence band.", "A learned potential (PET-OMat) gave DFT its first guess. It also pushed the atoms around this vacancy to look for other minima, and the lowest that it reached in that way led DFT to a higher form. From the undistorted crystal, DFT reached the same energy. Four further starting structures for DFT had a new bond between two of the vacancy's anions, or one anion moved into the empty site. Those gave no clearly lower form. Also relaxed: the same site from a pushed guess, 0.32 eV higher (its largest move is O's 1.67 Å, its shortest new contact is O–O at 1.46 Å and its highest filled level lies about 2.0 eV above the valence band); the same site from a starting structure with bonded anions, 0.48 eV higher (its largest move is O's 1.67 Å, its shortest new contact is O–O at 1.49 Å and its highest filled level lies about 1.7 eV above the valence band); the same site from a starting structure with an anion in the empty site, 0.53 eV higher (its largest move is O's 1.80 Å, its shortest new contact is O–O at 1.40 Å and its highest filled level lies about 1.9 eV above the valence band).", "The remaining notes are on the crystal's structure and ground state.", "Another structure of this formula, one from the Materials Project in space group P2_1/c, lies 7 meV per atom below the crystal."]}, "run_times": {"this_property": ["The learned potential PET-OMat, relaxations of a supercell with a vacancy (71 atoms, 1 defect position): 2.6 min on 16 vCPUs (AMD EPYC).", "r²SCAN relaxation in a fixed cell, 8 runs (9 k-points): from 31 s (71 atoms, 6 steps) to 86 s (71 atoms, 13 steps) on 16 vCPUs (AMD EPYC), summing to 7.5 min.", "r²SCAN single point, 16 runs (71 atoms): from 22 s (9 k-points) to 49 s (9 k-points, spin-polarised) on 16 vCPUs (AMD EPYC), summing to 9.8 min.", "r²SCAN single point, 2 runs (12 atoms): 8 s (54 k-points) and 11 s (96 k-points) on 4 vCPUs (AMD EPYC).", "Together these used 5.3 vCPU-hours.", "Its runs, timed or not, include those on the perfect crystal, but not any shared ones behind its element's energy."]}}